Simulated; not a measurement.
{"formula": "Cs2MnS2", "space_group": "Ibam", "property": "band gap and magnetic moments under pressure", "method": {"name": "r²SCAN+rVV10, from cells of slightly less and more volume with the shape and atoms relaxed, at 0 K", "program": "dft", "known_error": "In our tests of r²SCAN on nine mostly stiff crystals without moments, the gap's dE/d ln V was on average 1.0 eV from the measured one and its dE/dP 7 meV per GPa, though a soft crystal's error per GPa can be many times that, and those tests say nothing of a magnet's slopes."}, "notes": ["The remaining notes are on the crystal's structure and ground state.", "Without a U, the gap in r²SCAN+rVV10 of a compound with moments on an open d shell can be several times too narrow.", "r²SCAN+rVV10 can choose the wrong magnetic order, or give one to a crystal that really has none."], "structure": {"cell": {"a": 7.318, "b": 13.806, "c": 6.317}, "sites": [["Cs", "8j", 0.1588, 0.3492, 0], ["Mn", "4a", 0, 0, 0.25], ["S", "8j", 0.1763, 0.0945, 0]], "relaxed_in": "r²SCAN+rVV10", "starting_structure": "a calculated one from the Materials Project"}, "values": {"gap_slope_with_pressure_meV_per_GPa": -68.3, "gap_slope_with_log_volume_eV": 1.73, "least_direct_gap_slope_with_log_volume_eV": 1.79, "log_moment_slope_with_log_volume": 0.12, "hydrostatic_bulk_modulus_GPa": 25.3}, "ground_state": {"method": "r²SCAN+rVV10", "program": "dft", "energy_above_hull_meV_per_atom": 0, "band_gap_eV": 2.55, "magnetic_order": "antiferromagnetic"}, "notes_on_the_results": {"notes": ["With 2% less and more volume (steps of 0.02 in ln V), and the shape and atoms relaxed, in the same magnetic order, the pressure changes by +0.53 and −0.48 GPa, which is a bulk modulus of 25.3 GPa. Each 1% of volume changes a by 0.45%, b by 0.31% and c by 0.24%.", "The r²SCAN+rVV10 gap changes by −36 meV when squeezed and by +33 meV when stretched, so dE/d ln V is 1.73 eV and dE/dP is −68.3 meV per GPa.", "The least direct gap changes by −37 meV when squeezed and by +35 meV when stretched, so its dE/d ln V is 1.79 eV and its dE/dP is −70.8 meV per GPa.", "The integral of the spin density's size, which is 0.94 μB per atom, changes by −0.25% when squeezed and by +0.23% when stretched, so d ln m/d ln V is 0.12."]}, "run_times": {"this_property": ["r²SCAN+rVV10 relaxation in a fixed cell, 6 runs (10 atoms, 135 k-points, spin-polarised): from 21 s (1 step) to 34 s (3 steps) on 16 vCPUs (AMD EPYC), summing to 2.7 min.", "r²SCAN+rVV10 single point with band energies, 3 runs (10 atoms, 135 k-points, bands at 39 k-points, spin-polarised): 19 to 23 s each on 16 vCPUs (AMD EPYC), summing to 64 s.", "Together these used 60 vCPU-minutes."]}}